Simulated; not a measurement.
{"material": "amorphous Ni₆₁Ta₂₉Si₁₀", "nominal_atomic_percent": {"Ni": 61.0, "Si": 10.0, "Ta": 29.0}, "how_its_cells_were_made": "The learned potential PET-MAD-S 1.6 cooled 6 melts of about 100 atoms (starting temperature 2200 to 2700 K) at 25 to 30 K/ps, with its pressure corrected to DFT's, to 45% of their starting temperature, and then to 300 K in a few ps. VASP, in r²SCAN at one k-point, without spin, then relaxed each glass's atoms and volume at 0 K. So fast a quench leaves more disorder than a real glass has, and the composition may really crystallise or unmix.", "cell": "Number 6 of 6. One cell's values scatter about the glass's.", "atoms_in_the_cell": {"Ni": 62, "Si": 10, "Ta": 30}, "structure": {"method": "A learned potential's quench, relaxed in r²SCAN by VASP.", "cubic_cell_side_angstrom": 10.94, "positions_angstrom": {"Ni": [[4.23, 4.35, 3.97], [2.67, 4.77, 0.29], [5.7, 2.82, 5.43], [0.16, 3.3, 5.75], [1.64, 7.45, 3.38], [10.52, 6.49, 8.99], [4.92, 7.76, 9.05], [7.08, 5.62, 0.89], [4.95, 0.37, 5.55], [8.06, 2.73, 4.93], [5.04, 8.83, 5.24], [5.38, 6.24, 2.9], [8.66, 10.02, 6.53], [8.68, 6.14, 7.27], [8.87, 9.56, 0.1], [3.62, 8.58, 7.11], [4.55, 10.06, 0.94], [0.3, 1.09, 4.31], [3.93, 8.4, 2.9], [10.38, 8.09, 7.03], [9.25, 7.06, 10.89], [6.5, 9.27, 10.28], [10.46, 0.39, 10.5], [0.65, 5.13, 3.97], [7.45, 2.45, 8.65], [1.06, 6.44, 1.06], [10.88, 4.79, 10.72], [8.81, 0.38, 4.25], [3.24, 0.88, 10.89], [1.55, 9.99, 3.05], [5.0, 10.52, 3.29], [3.5, 2.47, 5.96], [1.59, 7.36, 5.83], [7.65, 7.87, 1.48], [3.1, 2.78, 1.6], [4.62, 4.59, 6.6], [6.93, 10.09, 4.85], [8.0, 10.77, 8.8], [0.06, 3.85, 8.48], [1.51, 0.3, 9.18], [10.39, 10.4, 8.07], [8.09, 1.77, 2.38], [1.69, 5.47, 9.24], [9.24, 4.92, 4.82], [8.7, 8.98, 3.55], [2.91, 7.1, 10.37], [7.71, 6.46, 3.54], [9.98, 2.6, 0.78], [2.37, 4.74, 5.62], [4.36, 1.94, 3.63], [6.73, 4.76, 8.14], [1.58, 9.71, 7.12], [2.57, 0.37, 5.02], [1.48, 10.37, 0.65], [6.95, 6.68, 9.72], [5.66, 6.89, 6.97], [3.18, 6.24, 7.48], [1.04, 1.49, 1.91], [6.27, 3.53, 10.33], [8.96, 3.67, 7.01], [0.9, 3.95, 1.81], [3.88, 2.94, 10.0]], "Si": [[2.34, 8.39, 1.24], [5.23, 2.88, 8.03], [9.67, 1.42, 6.01], [2.75, 9.08, 4.89], [2.57, 5.39, 2.65], [1.59, 7.6, 8.19], [6.26, 8.3, 3.36], [7.88, 3.54, 1.01], [6.56, 1.24, 3.92], [3.14, 0.5, 2.26]], "Ta": [[10.88, 9.74, 5.09], [9.58, 5.49, 1.95], [0.16, 5.55, 6.76], [3.74, 0.57, 7.68], [7.05, 10.27, 1.83], [7.08, 1.11, 6.68], [6.72, 4.0, 3.24], [2.05, 2.83, 3.93], [1.14, 1.28, 6.88], [3.32, 9.48, 9.67], [10.03, 0.07, 2.08], [8.06, 1.16, 10.85], [10.21, 7.09, 4.48], [1.32, 2.57, 10.52], [0.27, 8.89, 9.98], [10.48, 8.27, 1.9], [5.52, 1.76, 1.39], [9.82, 1.83, 8.63], [8.49, 8.32, 8.71], [7.7, 7.86, 5.76], [4.85, 4.5, 1.23], [10.06, 3.02, 3.34], [5.56, 0.75, 9.67], [4.6, 5.34, 9.3], [8.69, 4.69, 9.65], [2.53, 3.64, 7.91], [5.13, 7.6, 0.68], [6.94, 4.98, 5.73], [5.92, 9.55, 7.6], [3.98, 6.61, 5.01]]}}, "density": {"method": "The volume that VASP's r²SCAN gave after the learned potential's quench.", "known_error": "Against 31 measured amorphous metals it was 3% high on average, and its root-mean-square error in a change was 9%.", "g_per_cm3": 11.9}, "resistivity": {"method": "Calculated by the Kubo–Greenwood formula, in r²SCAN without spin, by our plane-wave PAW DFT code, at 500 eV on a shifted 3×3×3 mesh. The formula's delta function is broadened to a half-width of 0.1 eV at 1/e of its height. The conductivity is averaged over the axes. The structure is VASP's relaxed one, with no thermal motion, so the temperature enters only by the Fermi function. Spin–orbit coupling, localisation beyond the cell, and a real sample's impurities, voids and surfaces are left out.", "known_error": "It narrowly missed our bar on 93 measured amorphous metals with under 40% of Mn, Fe and Co. It was about 10% low on average, and the root-mean-square error of the logarithm was 26% (32% among films), against 53% for one constant. By a split made afterwards, the 71 that are based on transition metals give 21% against 28%, with 83% of clearly different pairs in the right order, where our bar is 85%. All ten that measure over 300 µΩ cm came out at 0.4 to 0.7 of that. Only one of the 93 held nitrogen, and none was a boride or phosphide of an early transition metal.", "at_300_k_microohm_cm": 167.0, "at_other_broadenings_microohm_cm": {"0.05 eV": 173.0, "0.2 eV": 167.0, "0.4 eV": 165.0}, "notes_on_the_results": {"cautions": ["Among the checked alloys that were calculated at 100 to 200 µΩ cm, one constant did as well as this method (22%), so a small difference from another such alloy may not be real."]}}, "density_of_states": {"method": "Our sums over the same levels, in r²SCAN without spin, by our plane-wave PAW DFT code, each broadened by exp(−x²/s²) with s = 0.15 eV, and counting both spins.", "known_error": "It wasn't checked against measurements. A measured Sommerfeld coefficient is larger than the bare one, by the electrons' coupling to vibrations and spins.", "at_the_fermi_level_per_ev_and_atom": 0.72}, "run_times": ["r²SCAN ground state and Kubo–Greenwood sums in our DFT code (102 atoms): 296 s on 16 vCPUs (AMD EPYC)."]}